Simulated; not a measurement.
{"formula": "Ca3Ni2Sn7", "space_group": "Cmmm", "property": "relaxed structure and formation energy", "method": {"name": "r²SCAN", "program": "dft", "known_error": "On alloys and other crystals with few anions or none in our tests, it missed measured formation enthalpies by 0.05 eV per atom and volumes by 1.5% on average. Its competing phases and elements may have used any of our builds. Put on one zero, their energies agreed within 0.13 meV per atom in nine of ten, but about one magnetic run in fifty ended in another state."}, "notes": ["A learned potential took the relaxation's first steps, and DFT finished it. No distortion of lower symmetry was looked for, except any that an order of spins or orbitals brings, so the crystal may be unstable against one.", "The values with spin–orbit coupling rest on a further run, with no atom moved. All the others leave it out.", "The hull is built from a list of measured and predicted phases of these elements, in the same method. Most of those were relaxed by a learned potential and then loosely by DFT, which in a few left the potential's cell as it was.", "In our tests the cohesive energies of 22 transition metals missed by 0.4 eV per atom on average, and a compound carries its elements' errors in proportion.", "The states at the Fermi level are averaged over about 0.1 eV.", "A label such as Ca1 counts that element's sites, in the structure's order.", "The formation energy is relative to fcc Ca, ferromagnetic fcc Ni and grey Sn.", "Our list of phases has no other structure of this formula, so none was compared.", "r²SCAN puts grey tin, the reference for Sn, about 0.1 eV per atom too far below white tin, the metal (against the real difference in Mehl et al., arXiv:2010.07168). So a metal's formation energy can be about 0.1 eV too high for each Sn atom, as our fit to measured intermetallics also finds, with a wide scatter. That changes its energy above the hull only where elemental Sn is a competing phase."], "values": {"formation_energy_eV_per_atom": -0.442, "energy_above_hull_meV_per_atom": 31, "cohesive_energy_eV_per_atom": 3.64, "band_gap_eV": 0.0, "states_at_fermi_level_per_eV_per_atom": 0.47, "unenhanced_sommerfeld_coefficient_mJ_per_K2_per_mol_of_atoms": 1.12, "density_g_per_cm3": 6.13, "volume_Å3_per_atom": 24.13, "magnetic_order": "none", "formation_energy_with_spin_orbit_eV_per_atom": -0.441, "band_gap_with_spin_orbit_eV": 0.0, "states_at_fermi_level_with_spin_orbit_per_eV_per_atom": 0.46, "dimensions_of_bonding": 3, "is_polar": false, "nearest_neighbours_Å": {"Ni–Sn": 2.47, "Ca–Sn": 3.24}, "neighbours": {"Ca1": "12 Sn (4 at 3.24, 4 at 3.34 and 4 at 3.37 Å)", "Ca2": "10 Sn at 3.38 to 3.55 Å and 4 Ni at 3.58 Å", "Ni": "5 Sn (1 at 2.47, 2 at 2.53 and 2 at 2.56 Å) and 5 Ca (1 at 3.55 and 4 at 3.58 Å)", "Sn1": "4 Ca at 3.24 Å and 8 Sn (4 at 3.34 and 4 at 3.36 Å) [cuboctahedron]", "Sn2": "1 Ni at 2.47 Å, 2 Sn at 2.87 Å and 6 Ca (4 at 3.38 and 2 at 3.55 Å)", "Sn3 and Sn4": "2 Ni at 2.53 to 2.56 Å (128 to 129° apart), 6 Sn at 3.24 to 3.36 Å and 4 Ca at 3.34 to 3.50 Å [distorted cuboctahedron]"}, "lowest_mixture_of_other_formulas": [{"formula": "CaSn2", "space_group": "R-3m", "share_of_atoms": 0.583, "formation_energy_eV_per_atom": -0.548, "structure_is_by_analogy": true}, {"formula": "Ni6Sn5", "space_group": "C2/c", "share_of_atoms": 0.306, "formation_energy_eV_per_atom": -0.226, "structure_is_from": "our own calculations"}, {"formula": "CaSn", "space_group": "Cmcm", "share_of_atoms": 0.111, "formation_energy_eV_per_atom": -0.75, "structure_is_from": "the Materials Project"}], "energy_above_that_mixture_meV_per_atom": 31}, "structure": {"cell": {"a": 4.548, "b": 27.603, "c": 4.613}, "sites": [["Ca", "2a", 0, 0, 0], ["Ca", "4j", 0, 0.316, 0.5], ["Ni", "4i", 0, 0.1288, 0], ["Sn", "2c", 0.5, 0, 0.5], ["Sn", "4i", 0, 0.2183, 0], ["Sn", "4i", 0, 0.4116, 0], ["Sn", "4j", 0, 0.0888, 0.5]], "relaxed_in": "r²SCAN", "before_relaxation": {"source": "a calculated one from the Alexandria database", "space_group": "Cmmm", "cell": {"a": 4.628, "b": 27.736, "c": 4.63}, "sites": [["Ca", "2a", 0, 0, 0], ["Ca", "4j", 0, 0.3157, 0.5], ["Ni", "4i", 0, 0.1286, 0], ["Sn", "2c", 0.5, 0, 0.5], ["Sn", "4i", 0, 0.2186, 0], ["Sn", "4i", 0, 0.4113, 0], ["Sn", "4j", 0, 0.088, 0.5]]}}, "notes_on_the_results": {"notes": ["The relaxed crystal is itself among the listed phases, one from Alexandria.", "No lower state came from starting with parallel or opposed spins."]}, "run_times": {"relaxation_and_ground_state": ["The learned potential PET-OMat, first guess at the structure, which DFT may not use (12 atoms): 11 s on 4 vCPUs (AMD EPYC).", "r²SCAN single point, 8 runs (12 atoms): from 16 s (30 k-points, spin-polarised) to 33 s (120 k-points, spin-polarised, light settings) on 4 vCPUs (AMD EPYC), summing to 3.0 min.", "r²SCAN single point, 6 runs: from 10 s (24 atoms, 60 k-points, spin-polarised, light settings) to 29 s (24 atoms, 100 k-points, spin-polarised, light settings) on 16 vCPUs (AMD EPYC), summing to 1.9 min.", "r²SCAN relaxation, 2 runs (12 atoms): 12 s (128 k-points, 5 steps) and 16 s (432 k-points, 4 steps) on 16 vCPUs.", "r²SCAN single point with band energies (12 atoms, 243 k-points, bands at 166 k-points): 21 s on 16 vCPUs (AMD EPYC).", "r²SCAN single point with density of states (12 atoms, 100 k-points, 800-point k-mesh for the density of states): 23 s on 16 vCPUs (AMD EPYC).", "r²SCAN+SOC single point with density of states (12 atoms, 100 k-points, 800-point k-mesh for the density of states): 56 s on 16 vCPUs (AMD EPYC).", "Together these used 78 vCPU-minutes."]}}